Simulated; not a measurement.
{"formula": "BaTi8S16", "space_group": "P-3m1", "property": "electric field gradients and quadrupole couplings", "method": {"name": "r²SCAN+rVV10", "program": "dft", "known_error": "In our tests on 74 crystals, 83 quadrupole couplings of various elements lay typically 10% from the measured ones, and within 25% four times in five, though small ones can be far off."}, "notes": ["The gradients are for atoms at rest. Vzz is the tensor's principal value of largest size. A coupling is the size of eQVzz/h, for the isotope's tabulated quadrupole moment Q (Stone, IAEA, INDC(NDS)-0833, 2021). A site's number counts its element's sites in the structure's order."], "caution": "Some of these results are doubtful; see the notes after them.", "values": {"sites": {"Ba": {"Vzz_1e21_V_per_m2": -15.9, "asymmetry": 0.0, "isotope": "137Ba", "quadrupole_coupling_size_MHz": 90.7, "highest_NQR_line_MHz": 45.4}, "Ti1": {"Vzz_1e21_V_per_m2": -2.03, "asymmetry": 0.0, "Vzz_axis": "along c", "isotope": "49Ti", "quadrupole_coupling_size_MHz": 12.1, "highest_NQR_line_MHz": 2.6}, "Ti2": {"Vzz_1e21_V_per_m2": -2.09, "asymmetry": 0.12, "Vzz_axis": "at 57° to its shortest bond (to S)", "isotope": "49Ti", "quadrupole_coupling_size_MHz": 12.5, "highest_NQR_line_MHz": 2.67}, "S1": {"Vzz_1e21_V_per_m2": -1.61, "asymmetry": 0.0, "isotope": "33S", "quadrupole_coupling_size_MHz": 2.69, "highest_NQR_line_MHz": 1.35}, "S2": {"Vzz_1e21_V_per_m2": -0.57, "asymmetry": 0.0, "isotope": "33S", "quadrupole_coupling_size_MHz": 0.959, "highest_NQR_line_MHz": 0.479}, "S3": {"Vzz_1e21_V_per_m2": -0.44, "asymmetry": 0.19, "isotope": "33S", "quadrupole_coupling_size_MHz": 0.742, "highest_NQR_line_MHz": 0.373}, "S4": {"Vzz_1e21_V_per_m2": -1.48, "asymmetry": 0.57, "isotope": "33S", "quadrupole_coupling_size_MHz": 2.48, "highest_NQR_line_MHz": 1.31}}}, "structure": {"cell": {"a": 6.827, "c": 13.411}, "sites": [["Ba", "1a", 0, 0, 0], ["Ti", "2c", 0, 0, 0.2898], ["Ti", "6i", 0.4983, 0.5017, 0.2877], ["S", "2d", "1/3", "2/3", 0.1788], ["S", "2d", "1/3", "2/3", 0.6102], ["S", "6i", 0.1669, 0.8331, 0.3919], ["S", "6i", 0.1675, 0.8325, 0.82]], "relaxed_in": "r²SCAN+rVV10", "starting_structure": "a guess, made by putting other elements into another crystal's structure, and relaxing or resizing it with learned potentials"}, "ground_state": {"method": "r²SCAN+rVV10", "program": "dft", "energy_above_hull_meV_per_atom": 4, "magnetic_order": "none"}, "notes_on_the_results": {"notes": ["At Ba, S1, S2, S3 and S4, a coarser mesh of k-points may change the gradient by up to a quarter, or by 0.04 × 10²¹ V/m² where it is small."]}, "run_times": {"this_property": ["r²SCAN+rVV10 single point with electric field gradients, 2 runs (25 atoms): 18 s (243 k-points) and 23 s (108 k-points) on 16 vCPUs (AMD EPYC)."]}}